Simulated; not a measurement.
{"formula": "ScPO4", "space_group": "P6_3mc", "property": "lattice thermal conductivity", "of": {"temperature_K": 600}, "method": {"name": "the phonons' Boltzmann equation with three-phonon, four-phonon and isotope scattering, and wave-like tunnelling between branches, on forces from r²SCAN", "program": "The DFT code, phono3py 4.13 and FourPhonon 1.3, with our own scripts for the force constants", "known_error": "In our tests near 300 K, some in PBEsol, crystals that were too anharmonic for this method or had imaginary modes came out at 0.3 to 4 times the measured value."}, "notes": ["The crystal is taken as perfectly ordered, and any mixing of its elements on one kind of site, as in a solid solution, would usually lower the conductivity, and greatly if their masses differ widely.", "An element's sites are numbered in the order in which the structure lists them.", "Wavevectors q are in the reciprocal axes of the conventional cell.", "The remaining notes are on the crystal's structure and ground state.", "The gap in r²SCAN is typically 20 to 30% too narrow, by our tests."], "caution": "Some of these results are doubtful; see the notes after them.", "values": {"conductivity_W_per_m_K": null}, "structure": {"cell": {"a": 5.696, "c": 9.265}, "sites": [["Sc", "2b", "1/3", "2/3", 0], ["P", "2b", "1/3", "2/3", 0.3759], ["O", "2b", "1/3", "2/3", 0.2108], ["O", "6c", 0.4796, 0.5204, 0.431]], "relaxed_in": "r²SCAN", "starting_structure": "a calculated one from the Open Quantum Materials Database"}, "ground_state": {"method": "r²SCAN", "program": "dft", "energy_above_hull_meV_per_atom": 153, "magnetic_order": "none"}, "notes_on_the_results": {"notes": ["The conductivity isn't settled, since at 600 K the calculated widths of its phonons are on average 79.7% of their frequencies, counting none as over 100%, and we trust this perturbation theory only up to 8%. Without four-phonon scattering, whose calculated rates are unsure once they are so high, the mean width would be 35.5%. The fitted force constants give no imaginary phonon.", "The mesh of phonons is too coarse for it. The solution itself came to 0.97 W/(m K), as a mean over directions. That and the figures below may be far off, and count as no values. In our tests, crystals that were too anharmonic mostly came out at 0.4 to 0.9 times their measured conductivities, but CuI at 4 times. The force constants were fitted to the forces in 90 randomly displaced supercells, with Born charges found by perturbation theory with r²SCAN.", "By direction, the solution came to 0.96 W/(m K) in the plane of a and b, and 0.97 along c. These values by direction aren't settled, since the mesh of phonons is too coarse for them.", "The heat capacity is 1.65 MJ/(m³ K). In displacements as large as classical thermal motion's, the cubic forces are 20% of the harmonic ones. The strongest bonds set that figure, which says little of a loosely held atom. Over all the modes, most of which carry little heat, the phonons' widths are on average 79.7% of their frequencies, and would be 35.5% without four-phonon scattering. Four-phonon collisions make 66% of the scattering of those that carry the heat.", "Half of the heat is carried by phonons below 220 cm⁻¹, and nine tenths below 597, in a spectrum that reaches 1206 and whose widest gap runs from 635 to 1029. Half is carried by free paths of over 0.07 nm, in modes that hold 4.7% of the heat capacity. Half is carried by phonons that are faster than 3.4 km/s, and half by those that live longer than 0.03 ps. These medians follow whichever modes still carry the heat, so more scattering can raise them.", "By frequency, 36% of the heat is carried below 200 cm⁻¹, and from there, in steps of 100 cm⁻¹, the shares are 32, 16, 2, 5 and 9%. By branch, counted from the lowest at each wavevector, the first 6 carry 1, 1, 1, 2, 1 and 1%, and the other 30 together 93%.", "These are the 8 modes with the largest shares of the heat on this mesh of 847 wavevectors, each with its number of equivalent wavevectors, its frequency, speed and lifetime, and their joint share: branch 11 at q = (3/11, 1/11, 3/7), ×24, 199 cm⁻¹, 5.6 km/s, 0.03 ps, 2.9%; branch 11 at q = (4/11, 1/11, 3/7), ×24, 224 cm⁻¹, 4.0 km/s, 0.05 ps, 2.7%; branch 11 at q = (2/11, 1/11, 3/7), ×24, 171 cm⁻¹, 6.3 km/s, 0.02 ps, 2.6%; branch 11 at q = (4/11, 0, 3/7), ×12, 211 cm⁻¹, 5.3 km/s, 0.05 ps, 2.2%; branch 11 at q = (4/11, 1/11, 2/7), ×24, 213 cm⁻¹, 4.2 km/s, 0.04 ps, 2.2%; branch 11 at q = (3/11, 2/11, 3/7), ×24, 217 cm⁻¹, 4.0 km/s, 0.04 ps, 2.0%; branch 12 at q = (1/11, 0, 2/7), ×12, 199 cm⁻¹, 5.6 km/s, 0.03 ps, 1.7%; branch 11 at q = (3/11, 0, 3/7), ×12, 181 cm⁻¹, 6.1 km/s, 0.03 ps, 1.6%. The modes nearest Γ also stand for the longer waves that the mesh misses, so their shares, and those of the lowest frequencies, depend on the mesh. The four-phonon rates are sampled at random, so the lifetime and share of a mode that is scattered mostly that way can be far off.", "It would be 24% higher without four-phonon scattering, the same with one isotope of each element, and the same by relaxation times, which treat every collision as resisting the flow. Tunnelling between modes gives 98% of it, or 0.95 W/(m K), which is left out of the shares of the heat above. In grains of 100 nm, whose walls scatter every phonon, it is 0.97 W/(m K), or 100% as much. That includes 0.95 W/(m K) of tunnelling, which was calculated again with the walls' scattering added to the modes' widths. Of the heat in those grains, tunnelling aside, half is carried below 220 cm⁻¹ and nine tenths below 597, and the lowest three branches carry 3%. Tunnelling isn't calculated again for the mean values without four-phonon scattering and with one isotope of each element, but is held at 0.95 W/(m K).", "By the fitted force constants, the lowest optical mode at Γ is 8 cm⁻¹, moving the atoms mostly perpendicular to c, with 59% of its kinetic energy on O (59% on O2), 24% on Sc and 17% on P; and the lowest mode of the waves that double the cell, at A, is 6 cm⁻¹, moving the atoms mostly perpendicular to c, with 59% of its kinetic energy on O (59% on O2), 24% on Sc and 17% on P. Under 40 cm⁻¹ the fit can be off by tens of cm⁻¹, and can hide a weak instability. A mode can be low because its atoms are heavy, so these shares needn't show which atom is held most loosely.", "At 600 K its phonons are strongly damped. Heat then also shifts their frequencies, which is left out, and can change the value by a third or more. The widths and the four-phonon share may be too high, and the conductivity too low, since the crystal has stiff bonds, with phonons up to 1206 cm⁻¹, and where such bonds swing, as in a molecular ion, this method can overstate four-phonon scattering.", "In its harmonic spectrum, by frozen waves, a mode at Γ or on the zone's boundary is too soft, beside the calculation's noise, to be sure of its frequency or that it's real.", "The remaining notes are on the crystal's structure and ground state.", "The crystal lies 153 meV per atom above another structure of this formula, a measured one (COD 9001949) in space group I4_1/amd."]}, "run_times": {"this_property": ["Drawing of randomly displaced supercells: 1 s on 4 vCPUs (Intel Xeon).", "r²SCAN single point, 26 runs: from 19 s (36 atoms, 6 k-points) to 29 s (36 atoms, 9 k-points) on 4 vCPUs (Intel Xeon), summing to 10 min.", "r²SCAN single point, 68 runs: from 4 s (60 atoms, 4 k-points) to 21 s (60 atoms, 2×2×2 k-mesh) on 16 vCPUs, summing to 12 min.", "r²SCAN DFPT permittivity and Born charges with their ground state (12 atoms, 48 k-points, further k-points of its own for the field's response): 7 s on 16 vCPUs (Intel Xeon).", "phono3py and FourPhonon, phonon Boltzmann transport with three-phonon scattering and randomly sampled four-phonon processes, after a fit of force constants to given forces (12 atoms, 847 three-phonon q-points): 2.2 min on 16 vCPUs (Intel Xeon).", "Together these used 4.4 vCPU-hours."]}}